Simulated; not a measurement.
{"film": "amorphous SiO₂", "guest": "Ga", "charge": "+1", "method": "Plane-wave PAW DFT in our DFT code, at Γ, in fixed periodic cells with one added atom of the guest. Many starts were proposed by a learned potential, and r²SCAN found every structure here, with a cutoff of 330 eV, coarse grids and a held total spin. Energies are single points at those structures, with a free spin and the program's search for lower electronic states, in r²SCAN, r²SCAN+rVV10 and PBEsol at 570 eV, and in HSE06 and DD-PBE0 at 510 eV. (The cutoffs are smooth, and the program's warnings quote their upper ends, 10% higher.) Another method may prefer another site, spin or path than r²SCAN's. DD-PBE0 is PBE0 with 1/ε∞ of exact exchange, here 0.47. A full shell with a wide gap was tested for a magnetic state only in r²SCAN. There is no spin–orbit coupling, and no thermal or zero-point term. A cell's highest filled and lowest empty Kohn–Sham levels are given where they lie at the guest, shifted for its images, which can put them outside the gap.", "cells": "The film is modelled by 6 periodic cells, with no surface, which were chosen from 12 for a low energy, a wide gap and few dangling bonds. First the learned potential PET-MAD-S 1.6 quenched them from the melt at a median rate of about 80 K/ps, with springs to keep hot anions from pairing. r²SCAN, in an earlier build of our DFT code, then aged each by keeping whichever of over 100 local disturbances lowered it, and r²SCAN+rVV10 relaxed it to zero stress. This record uses 4 of them.", "check_against_measurements": "This missed its check. In SiO₂, r²SCAN's barriers of Na⁺ and Cu⁺ are 32% and 19% under those from transit times in thermal oxide: 0.66 eV (Stagg, Appl. Phys. Lett., 1977) and 0.93 ± 0.2 eV (Shacham-Diamand et al., J. Electrochem. Soc., 1993, where the charge is our assumption). Ag⁺'s and Cs⁺'s are 56% and 35% under measurements that may include an ion's injection or its release from a trap.", "known_errors": "Cells' barriers scatter by a median 21% of their mean. A missed chain leaves a barrier too high, and a missed site too low. Searched twice as hard from another seed, 11 barriers under 2.8 eV moved by a mean of 7% (37% at worst). Higher ones are usually too high: 11 moved by a mean of 12% (39% at worst), mostly downwards. The RPA, at r²SCAN's structures, differed from 113 full shells' barriers by a mean of 4%, and VASP's r²SCAN from 14 barriers by 1%. In cells four times as large, 9 barriers at charge +1 moved by a mean of 1.4%, and 3 other saddles weren't found again. Real films have rarer and deeper traps, and other defects, than a few small cells do.", "film_alone": {"atoms_in_a_cell": {"O": 72, "Si": 36}, "density_g_per_cm3": 2.24, "r²SCAN_permittivity_at_Γ_as_a_median_of_three_cells": {"static": 3.82, "optical": 2.14}, "gap_at_Γ_eV": {"r²SCAN": 6.39, "r²SCAN+rVV10": 6.27, "PBEsol": 5.66, "HSE06": 7.5, "DD-PBE0": 10.58}}, "definitions": "A cell's barrier is the highest top on the lowest chain of hops found that takes the guest from its lowest site to a site at least 10 Å away, and counts from the lowest site. The search, in r²SCAN, pulled the guest from the low sites in many directions, ran elastic bands between some of them, converged the saddles that mattered, and relaxed to both sides of each. The other methods were run only at the first site and r²SCAN's one or two highest tops, so they can miss their own highest. It's that atom's own barrier, with no field and no other defect. The charge is the whole cell's, and the barrier has no correction for its images. The film's strain energy is that of its atoms as they stand, with the guest taken away, over the untouched film. Its lasting change compares the last site with the first, each emptied and relaxed. Two of the film's atoms count as bonded up to 0.33 Å over their covalent radii's sum, unless both are Si, Ge, B or P and they share two or more N, O or C neighbours. A bond is listed as broken or made only if their distance also changes by over 0.5 Å, and a metal's contacts with metals, Si or Ge aren't listed.", "this_charge's_mean_energy_over_the_stablest_at_mid-gap_eV": {"r²SCAN": 0.0, "HSE06": 0.0}, "mean_barrier_eV": {"r²SCAN": 0.59, "r²SCAN+rVV10": 0.6, "PBEsol": 0.52, "HSE06": 0.56, "DD-PBE0": 0.56}, "methods_spread_percent_of_r²SCAN's": 14, "methods_agree_on_the_cells'_order": true, "rates": {"about": "log₁₀ of the rate a second of such a move, from each method's mean barrier, with an assumed prefactor of 10¹³ a second, no field, and the film and the charge unchanged. An error of 0.2 eV is 1.5 powers of ten at 400 °C.", "100 °C": {"r²SCAN": 5.0, "r²SCAN+rVV10": 4.9, "PBEsol": 6.0, "HSE06": 5.4, "DD-PBE0": 5.4, "r²SCAN's_slowest_and_fastest_cells": [2.7, 9.7]}, "400 °C": {"r²SCAN": 8.6, "r²SCAN+rVV10": 8.5, "PBEsol": 9.1, "HSE06": 8.8, "DD-PBE0": 8.8, "r²SCAN's_slowest_and_fastest_cells": [7.3, 11.2]}}, "by_cell": {"cell 1": {"search": "177 pulls and 4 bands met 24 sites and 7 converged saddles, in 4,513 force calls, of which the last 3,621 gained little or nothing.", "barrier_eV": {"r²SCAN": 0.69, "r²SCAN+rVV10": 0.69, "PBEsol": 0.56, "HSE06": 0.7, "DD-PBE0": 0.71}, "r²SCAN": {"lowest_site": {"film's_bonds_changed": "none", "neighbours_Å": "O 2.40", "guest's_Bader_charge_e": 0.87, "cell's_moment_μB": 0, "lowest_empty_level": {"over_the_film's_valence_edge_eV": 4.64, "share_on_the_guest": 0.62}, "film's_strain_energy_eV": 0.32, "atoms_within_3.6_Å_of_the_guest_xyz": "O 1.51 0.46 1.81; O -0.66 2.38 0.70; O 1.29 2.45 -0.96; O -1.70 1.36 -2.22; O -2.98 -0.56 -0.80; O 0.57 0.52 -3.09; O -0.55 -0.50 3.26; O 0.42 -3.33 0.10; O 2.80 0.46 -1.88; Si 1.03 -0.17 3.26; Si 0.46 3.41 0.04; O -1.70 -2.69 -1.36; Si -3.05 0.95 -1.40"}, "highest_top": {"distance_from_the_lowest_site_Å": 8.7, "film's_bonds_changed_since_then": "none", "neighbours_Å": "O 2.30", "guest's_Bader_charge_e": 0.86, "cell's_moment_μB": 0, "highest_filled_level": {"over_the_film's_valence_edge_eV": -0.35, "share_on_the_guest": 0.5}, "lowest_empty_level": {"over_the_film's_valence_edge_eV": 4.66, "share_on_the_guest": 0.66}, "film's_strain_energy_eV": 0.51, "atoms_within_3.6_Å_of_the_guest_xyz": "O 1.59 1.16 1.20; O 1.41 1.63 -1.30; O -0.96 -2.49 0.74; O -1.65 -1.62 -1.57; O -2.76 -0.52 0.58; Si -2.24 -1.90 -0.07; O -1.03 1.37 -2.44; Si 2.46 1.79 -0.04; Si 0.11 2.42 -1.95; O -0.60 3.12 -0.67; Si 1.66 0.92 2.83; O 0.15 1.05 3.38"}, "hops": [{"top_eV": 0.38, "neighbours_at_the_top_Å": "O 2.33", "next_site_eV": 0.13, "neighbours_there_Å": "O 2.25", "guest_moves_Å": 4.9, "film's_largest_move_Å": 0.2, "lesser_sites_passed": 1}, {"top_eV": 0.2, "neighbours_at_the_top_Å": "none (the nearest is O at 2.68)", "next_site_eV": 0.11, "neighbours_there_Å": "O 2.42, O 2.44", "guest_moves_Å": 2.1, "film's_largest_move_Å": 0.2}, {"top_eV": 0.69, "neighbours_at_the_top_Å": "O 2.30", "next_site_eV": 0.32, "neighbours_there_Å": "none (the nearest is O at 2.59)", "guest_moves_Å": 4.8, "film's_largest_move_Å": 0.2, "lesser_sites_passed": 1}], "film's_bonds_changed_at_the_end": "none", "lasting_change_in_the_film_eV": 0.0}}, "cell 2": {"search": "195 pulls and 4 bands met 29 sites and 6 converged saddles, in 4,116 force calls, of which the last 3,581 gained little or nothing.", "barrier_eV": {"r²SCAN": 0.76, "r²SCAN+rVV10": 0.75, "PBEsol": 0.65, "HSE06": 0.76, "DD-PBE0": 0.73}, "r²SCAN": {"lowest_site": {"film's_bonds_changed": "none", "neighbours_Å": "O 2.36", "guest's_Bader_charge_e": 0.86, "cell's_moment_μB": 0, "lowest_empty_level": {"over_the_film's_valence_edge_eV": 4.69, "share_on_the_guest": 0.64}, "film's_strain_energy_eV": 0.39, "atoms_within_3.6_Å_of_the_guest_xyz": "O -1.75 1.05 1.18; O -0.75 1.10 -2.10; O 0.31 2.48 1.29; O -2.56 -0.57 -1.31; O 0.93 2.90 -1.11; O 2.05 -1.76 -1.81; Si -1.07 2.28 2.07; Si -2.14 0.34 -2.58; Si -0.12 2.62 -2.30"}, "highest_top": {"distance_from_the_lowest_site_Å": 9.7, "film's_bonds_changed_since_then": "none", "neighbours_Å": "O 2.30, O 2.33", "guest's_Bader_charge_e": 0.86, "cell's_moment_μB": 0, "highest_filled_level": {"over_the_film's_valence_edge_eV": -0.28, "share_on_the_guest": 0.53}, "lowest_empty_level": {"over_the_film's_valence_edge_eV": 4.39, "share_on_the_guest": 0.69}, "film's_strain_energy_eV": 0.55, "atoms_within_3.6_Å_of_the_guest_xyz": "O 0.65 -2.20 0.13; O 2.31 -0.31 0.10; O -2.40 0.84 -0.10; O -0.73 2.65 0.93; Si -1.80 2.36 -0.25; Si 2.28 -1.96 -0.07; O -0.95 2.46 -1.63; O 2.41 2.23 -0.73; O -1.74 -2.75 -0.88; Si 3.19 1.08 0.10; Si -0.47 -3.39 -0.12"}, "hops": [{"top_eV": 0.25, "neighbours_at_the_top_Å": "none (the nearest is O at 2.63)", "next_site_eV": 0.04, "neighbours_there_Å": "O 2.36, O 2.47", "guest_moves_Å": 3.8, "film's_largest_move_Å": 0.1, "lesser_sites_passed": 1}, {"top_eV": 0.36, "neighbours_at_the_top_Å": "O 2.42", "next_site_eV": 0.13, "neighbours_there_Å": "O 2.40", "guest_moves_Å": 5.6, "film's_largest_move_Å": 0.2, "lesser_sites_passed": 2}, {"top_eV": 0.76, "neighbours_at_the_top_Å": "O 2.30, O 2.33", "next_site_eV": 0.0, "neighbours_there_Å": "O 2.36", "guest_moves_Å": 5.3, "film's_largest_move_Å": 0.2}], "film's_bonds_changed_at_the_end": "none", "lasting_change_in_the_film_eV": 0.0}}, "cell 3": {"search": "165 pulls and 7 bands met 25 sites and 5 converged saddles, in 4,015 force calls, of which the last 3,604 gained little or nothing.", "barrier_eV": {"r²SCAN": 0.66, "r²SCAN+rVV10": 0.67, "PBEsol": 0.55, "HSE06": 0.63, "DD-PBE0": 0.64}, "r²SCAN": {"lowest_site": {"film's_bonds_changed": "none", "neighbours_Å": "O 2.42", "guest's_Bader_charge_e": 0.87, "cell's_moment_μB": 0, "lowest_empty_level": {"over_the_film's_valence_edge_eV": 4.67, "share_on_the_guest": 0.63}, "film's_strain_energy_eV": 0.36, "atoms_within_3.6_Å_of_the_guest_xyz": "O -0.07 -1.61 -1.80; O 1.83 -1.58 0.56; O -2.33 -1.59 -0.54; O -1.49 -0.82 2.67; O -0.36 -2.80 1.54; Si -1.59 -2.26 -1.80; O -1.66 1.27 -2.61; Si 1.24 -2.64 1.72; O 3.37 0.61 0.35; O 2.05 -0.33 -2.75; Si 0.78 -1.26 -3.18; Si 3.39 -0.98 0.59"}, "highest_top": {"distance_from_the_lowest_site_Å": 9.8, "film's_bonds_changed_since_then": "none", "neighbours_Å": "O 2.30", "guest's_Bader_charge_e": 0.87, "cell's_moment_μB": 0, "highest_filled_level": {"over_the_film's_valence_edge_eV": -0.59, "share_on_the_guest": 0.5}, "lowest_empty_level": {"over_the_film's_valence_edge_eV": 4.34, "share_on_the_guest": 0.71}, "film's_strain_energy_eV": 0.49, "atoms_within_3.6_Å_of_the_guest_xyz": "O 1.83 -1.18 0.72; O 1.33 1.05 1.97; O -2.05 0.35 -1.69; O -1.08 2.53 -0.48; O 1.04 -2.47 -1.44; Si -2.43 1.67 -0.83; Si 2.39 -0.22 1.94; Si 1.90 -2.67 -0.07; O -1.12 1.06 2.98; O -3.12 1.15 0.54; O -1.31 -2.00 -2.40; Si -2.62 -1.13 -2.08; Si 0.34 1.80 3.08"}, "hops": [{"top_eV": 0.25, "neighbours_at_the_top_Å": "O 2.36", "next_site_eV": 0.02, "neighbours_there_Å": "O 2.45", "guest_moves_Å": 3.9, "film's_largest_move_Å": 0.2}, {"top_eV": 0.17, "top_is": "a site with next to no barrier beside it", "neighbours_at_the_top_Å": "none (the nearest is O at 2.57)", "next_site_eV": 0.03, "neighbours_there_Å": "none (the nearest is O at 2.54)", "guest_moves_Å": 3.7, "film's_largest_move_Å": 0.2, "lesser_sites_passed": 1}, {"top_eV": 0.26, "neighbours_at_the_top_Å": "O 2.44", "next_site_eV": 0.18, "neighbours_there_Å": "O 2.31", "guest_moves_Å": 2.7, "film's_largest_move_Å": 0.1}, {"top_eV": 0.66, "neighbours_at_the_top_Å": "O 2.30", "next_site_eV": 0.04, "neighbours_there_Å": "none (the nearest is O at 2.72)", "guest_moves_Å": 4.5, "film's_largest_move_Å": 0.1}], "film's_bonds_changed_at_the_end": "none", "lasting_change_in_the_film_eV": 0.0}}, "cell 4": {"search": "111 pulls and 3 bands met 27 sites and 3 converged saddles, in 2,271 force calls, until nothing was left to try.", "barrier_eV": {"r²SCAN": 0.25, "r²SCAN+rVV10": 0.29, "PBEsol": 0.33, "HSE06": 0.16, "DD-PBE0": 0.16}, "r²SCAN": {"lowest_site": {"film's_bonds_changed": "none", "neighbours_Å": "none (the nearest is O at 2.60)", "guest's_Bader_charge_e": 0.88, "cell's_moment_μB": 0, "lowest_empty_level": {"over_the_film's_valence_edge_eV": 4.72, "share_on_the_guest": 0.62}, "film's_strain_energy_eV": 0.26, "atoms_within_3.6_Å_of_the_guest_xyz": "O -1.04 -0.71 2.27; O 2.59 0.33 0.42; O -2.52 -0.75 -0.86; O 0.92 1.76 -2.03; O 1.68 -1.85 1.47; O -1.72 1.36 -2.07; O 0.66 2.84 1.26; O 0.06 -3.20 -0.19; O -1.86 2.18 1.72; Si 2.91 -0.78 1.61; Si -0.53 2.44 -2.35; Si 0.76 -3.22 1.29; O 0.09 1.39 3.29; Si -0.47 2.63 2.39; Si -2.87 0.19 -2.14"}, "highest_top": {"distance_from_the_lowest_site_Å": 4.7, "film's_bonds_changed_since_then": "none", "neighbours_Å": "O 2.38", "guest's_Bader_charge_e": 0.88, "cell's_moment_μB": 0, "highest_filled_level": {"over_the_film's_valence_edge_eV": -0.76, "share_on_the_guest": 0.49}, "lowest_empty_level": {"over_the_film's_valence_edge_eV": 4.27, "share_on_the_guest": 0.72}, "film's_strain_energy_eV": 0.38, "atoms_within_3.6_Å_of_the_guest_xyz": "O -0.57 2.19 -0.76; O -0.67 0.38 -2.46; O 0.44 -2.59 0.13; O 1.22 -1.25 2.35; O 0.47 2.62 1.52; Si -1.17 1.92 -2.25; O -2.33 -1.37 -1.80; Si -0.70 3.16 0.55; Si 1.28 -2.65 1.53"}, "hops": [{"top_eV": 0.25, "neighbours_at_the_top_Å": "O 2.38", "next_site_eV": 0.02, "neighbours_there_Å": "O 2.36", "guest_moves_Å": 5.6, "film's_largest_move_Å": 0.1, "lesser_sites_passed": 2}, {"top_eV": 0.23, "neighbours_at_the_top_Å": "O 2.20", "next_site_eV": 0.08, "neighbours_there_Å": "none (the nearest is O at 2.52)", "guest_moves_Å": 4.8, "film's_largest_move_Å": 0.1}, {"top_eV": 0.21, "top_is": "a site with next to no barrier beside it", "neighbours_at_the_top_Å": "O 2.29, O 2.41", "next_site_eV": 0.21, "neighbours_there_Å": "O 2.29, O 2.41", "guest_moves_Å": 4.1, "film's_largest_move_Å": 0.2}], "film's_bonds_changed_at_the_end": "none", "lasting_change_in_the_film_eV": 0.0}}}, "run_times": ["further relaxations at one charge, in r²SCAN at the searches' cutoff, in our DFT code, 4 runs (109 atoms): 741 to 1,065 s each on 8 vCPUs (AMD EPYC).", "a stretch of the search for hops, in r²SCAN at the searches' cutoff, in our DFT code, 6 runs (109 atoms): 1,873 to 7,358 s each on 8 vCPUs (AMD EPYC).", "bands that could complete a lower chain, in r²SCAN at the searches' cutoff, in our DFT code (109 atoms): 26 s on one H100.", "single points in r²SCAN, with the search for lower states, in our DFT code, 9 runs (108 to 109 atoms): 89 to 332 s each on 8 vCPUs (AMD EPYC).", "single points in r²SCAN, then r²SCAN+rVV10, then PBEsol, with the search for lower states, in our DFT code, 9 runs (109 atoms): 62 to 148 s each on 8 vCPUs (AMD EPYC, Intel Xeon).", "single points in HSE06, then DD-PBE0, with the search for lower states, in our DFT code, 9 runs (109 atoms): 14 to 27 s each on one H200.", "relaxations of the film with the guest taken out, in r²SCAN at the searches' cutoff, in our DFT code, 4 runs (108 atoms): 91 to 147 s each on 4 vCPUs (AMD EPYC, Intel Xeon)."]}